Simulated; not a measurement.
{"formula": "Sc3Ag2Zn9", "space_group": "Immm", "property": "electric field gradients and quadrupole couplings", "method": {"name": "r²SCAN", "program": "dft", "known_error": "In our tests on 74 crystals, 83 quadrupole couplings of various elements lay typically 10% from the measured ones, and within 25% four times in five, though small ones can be far off."}, "notes": ["The gradients are for atoms at rest. Vzz is the tensor's principal value of largest size. A coupling is the size of eQVzz/h, for the isotope's tabulated quadrupole moment Q (Stone, IAEA, INDC(NDS)-0833, 2021). A site's number counts its element's sites in the structure's order."], "caution": "Some of these results are doubtful; see the notes after them.", "structure": {"cell": {"a": 4.287, "b": 8.491, "c": 12.731}, "sites": [["Sc", "2a", 0, 0, 0], ["Sc", "4i", 0, 0, 0.2904], ["Ag", "4h", 0, 0.1835, 0.5], ["Zn", "2d", 0.5, 0, 0.5], ["Zn", "8l", 0, 0.2821, 0.1371], ["Zn", "8l", 0, 0.3592, 0.3337]], "relaxed_in": "r²SCAN", "starting_structure": "a calculated one from the Alexandria database"}, "values": {"sites": {"Sc1": {"Vzz_1e21_V_per_m2": -3.34, "asymmetry": 0.66, "Vzz_axis": "along c", "isotope": "45Sc", "quadrupole_coupling_size_MHz": 17.7, "highest_NQR_line_MHz": 3.63}, "Sc2": {"Vzz_1e21_V_per_m2": 1.24, "asymmetry": 0.47, "Vzz_axis": "along b (towards a neighbouring Zn)", "isotope": "45Sc", "quadrupole_coupling_size_MHz": 6.59, "highest_NQR_line_MHz": 1.38}, "Ag": {"Vzz_1e21_V_per_m2": -4.35, "asymmetry": 0.89}, "Zn1": {"Vzz_1e21_V_per_m2": -1.53, "asymmetry": 0.87, "isotope": "67Zn", "quadrupole_coupling_size_MHz": 4.52, "highest_NQR_line_MHz": 1.22}, "Zn2": {"Vzz_1e21_V_per_m2": -2.79, "asymmetry": 0.5, "isotope": "67Zn", "quadrupole_coupling_size_MHz": 8.22, "highest_NQR_line_MHz": 2.36}, "Zn3": {"Vzz_1e21_V_per_m2": 3.44, "asymmetry": 0.54, "isotope": "67Zn", "quadrupole_coupling_size_MHz": 10.2, "highest_NQR_line_MHz": 2.9}}}, "ground_state": {"method": "r²SCAN", "program": "dft", "energy_above_hull_meV_per_atom": 34, "magnetic_order": "none"}, "notes_on_the_results": {"notes": ["At Ag, Zn1, Zn2 and Zn3, a coarser mesh of k-points may change the gradient by up to a quarter, or by 0.04 × 10²¹ V/m² where it is small.", "Where the asymmetry is near 1, Vzz's sign and axis say little.", "The remaining notes are on the crystal's structure and ground state.", "The crystal's relaxation moved far from the starting structure."]}, "run_times": {"this_property": ["r²SCAN single point with electric field gradients, 2 runs (14 atoms): 16 s (400 k-points) and 25 s (864 k-points) on 16 vCPUs (AMD EPYC)."]}}